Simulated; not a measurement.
{"formula": "SnS2", "space_group": "P-3m1", "property": "point defect", "of": {"defect": "P on S's site"}, "method": {"name": "HSE06 supercell at one k-point, with the atoms relaxed from where r²SCAN+rVV10 left them after a search in PBEsol, and corrected for its size, with r²SCAN+rVV10's changes of energy in a larger supercell of 108 atoms", "program": "VASP 6.6.1, with our DFT code for the band gap and the permittivities, and pydefect 0.10.1 for the correction", "known_error": "Only two deep acceptors' levels were checked, which were 0.06 and 0.13 eV deeper than measured; those tests had no larger supercell and no relaxation in the hybrid."}, "notes": ["Charges from +3 to −1 were calculated, in a supercell of 54 atoms whose images lie 11.0 Å apart. There, at one mean-value k-point, away from Γ, VASP relaxed 17 defect structures with PBEsol, and then, with r²SCAN+rVV10, the best at each charge that the defect held. A relaxation stops, often at its first step in the second functional, once it is predicted to gain under 4 meV more in the first or 8 meV in the second, and that gain is counted. One that runs out of steps may have up to 50 meV left. The size correction (after Kumagai and Oba) uses a static permittivity of 5.6 to 17.0 by axis.", "The remaining notes are on the crystal's structure and ground state.", "The gap in r²SCAN+rVV10 is typically 20 to 30% too narrow, by our tests."], "values": {"host_band_gap_eV": 2.4, "stable_charges": [3, 1, -1], "further_charges_may_be_stable": true, "transition_levels": [{"charges": "+3/+1", "above_valence_band_eV": 1.08, "below_conduction_band_eV": 1.32}, {"charges": "+1/-1", "above_valence_band_eV": 1.17, "below_conduction_band_eV": 1.23}]}, "structure": {"cell": {"a": 3.661, "c": 5.965}, "sites": [["Sn", "1a", 0, 0, 0], ["S", "2d", "1/3", "2/3", 0.2455]], "relaxed_in": "r²SCAN+rVV10", "starting_structure": "a calculated one from the Materials Project"}, "ground_state": {"method": "r²SCAN+rVV10", "program": "our DFT code", "energy_above_hull_meV_per_atom": 0, "magnetic_order": "none"}, "notes_on_the_results": {"notes": ["VASP then relaxed the perfect cell and five of the defect's structures in HSE06, on the same lattice but without dispersion forces. The perfect cell's atoms moved by up to 0.02 Å, which gained 0.11 eV, and the defect's structures were given the same moves beforehand. The valence-band top is the perfect cell's highest level, moved by r²SCAN's step from its k-point to the true top. The gap of 2.40 eV is HSE06's by our DFT code on r²SCAN's structure, plus the 0.08 eV by which relaxing widened it at the cell's k-point. These values leave out spin–orbit coupling, which hardly changes the ground state's gap.", "With r²SCAN+rVV10, VASP also relaxed the states that are stable or nearly so in a larger supercell, of 108 atoms whose images lie 14.0 Å apart, and corrected them likewise. That changed their energies by +0.84 eV at +3, +0.50 eV at +2, +0.22 eV at +1, −0.05 eV at 0 and −0.08 eV at −1. HSE06 wasn't run in that cell, and its energies at those charges are given the same changes.", "As the Fermi level rises through the gap, the defect's charge goes from +3 to +1, then −1. (+3/+1) lies 1.08 eV above the valence-band top and 1.32 eV below the conduction-band bottom. It takes more than one electron at once (negative U), and there the charge +2 lies 0.34 eV higher. (+1/−1) lies 1.17 eV above the valence-band top and 1.23 eV below the conduction-band bottom. It takes more than one electron at once, but there the charge 0 lies 0.03 eV higher, so near that a negative U isn't shown.", "Counting from the valence-band top, the study from r²SCAN+rVV10's energies, in HSE06's gap of 2.32 eV on r²SCAN's structure, has (+3/+1) at 1.01 eV; (+1/0) at 1.04 eV; (0/−1) at 1.15 eV.", "At a charge of −1, it has 3 Sn at 2.54 Å, where S had 3 Sn at 2.56 Å. At a charge of +1, it has 1 S at 2.16 Å and 2 Sn at 2.65 Å, where S had 3 Sn at 2.56 Å, and lies 0.8 Å off the site, and one S atom has moved 0.8 Å towards the defect's site. At a charge of +3, it has 2 S at 2.12 Å, where S had 3 Sn at 2.56 Å, and lies 1.4 Å off the site.", "The defect's own relaxation in HSE06 gained 0.04 eV at +3, 0.04 eV at +2, 0.03 eV at +1, 0.00 eV at 0 and 0.00 eV at −1.", "The following capture's numbers are only for information, and aren't settled, since one of its two states isn't counted as stable. At a charge of 0 the defect can capture an electron from the conduction-band bottom, which frees 1.26 eV. The atoms then move, by 2.8 amu^½ Å in mass-weighted distance, and give 0.51 eV to phonons, so the emission peaks at 0.76 eV. Of that relaxation, 0.14 eV is the correction for the cell's size, mostly for the ions' polarisation beyond it. The motion and its forces are only those within the cell. By the forces that set off that motion, the phonons' mean energy is 28 meV, and so the Huang–Rhys factor is 18. That makes the band 0.28 eV wide at half its height in the cold, and 0.40 eV at 300 K. The two states' parabolas cross 0.28 eV up, which is the classical barrier to capture without light. Any error in HSE06's gap passes into these energies. This capture is at the level (0/−1), 1.14 eV above the valence-band top and 1.26 eV below the conduction-band bottom. That isn't among the levels above, since the state at a charge of 0 misses being stable by 0.03 eV where it comes nearest. In that state, with one unpaired electron and 55% of the atoms' spin on one P, it has 3 Sn at 2.56 Å, where S had 3 Sn at 2.56 Å.", "No charge more positive than +3 was calculated, though it may reach one, so a level may be missing. At a charge of +3 the larger supercell changed the energy by far more than is usual, so the two cells may have relaxed to different structures, and the energies and levels there are less sure. Only the nearest neighbours are listed, so longer bonds may be left out."]}, "run_times": {"this_property": ["Our DFT code, r²SCAN single point, 2 runs (3 atoms): 4 s (196 k-points) and 5 s (700 k-points) on 4 vCPUs (AMD EPYC).", "Our DFT code, r²SCAN single point with band energies, 4 runs (3 atoms): from 3 s (196 k-points, bands at 32 k-points) to 4 s (288 k-points, bands at 4 k-points) on 4 vCPUs (AMD EPYC), summing to 15 s.", "Our DFT code, HSE06 single point with band energies (3 atoms, 196 k-points, bands at 6 k-points): 25 s on 16 vCPUs (AMD EPYC).", "Our DFT code, r²SCAN DFPT Γ-point phonons, permittivity and Born charges with their ground state (3 atoms, 243 k-points, 243-point k-mesh for the density and further k-points of its own for the field's response): 14 s on 4 vCPUs (AMD EPYC).", "pydefect, finite-size charge corrections, 28 runs: 2 to 3 s each on 4 vCPUs (AMD EPYC), summing to 63 s.", "Its runs, timed or not, include those on the perfect crystal, and the semilocal search for the defect's structures."]}}